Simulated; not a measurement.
{"formula": "Mg2SnSiAs4", "space_group": "I-4", "property": "point defect", "of": {"defect": "Mg on Sn's site"}, "method": {"name": "HSE06 supercell at one k-point, with the atoms held where r²SCAN+rVV10 left them after a search in PBEsol, and corrected for its size", "program": "VASP 6.6.1, with our DFT code for the band gap and the permittivities, and pydefect 0.10.1 for the correction", "known_error": "This sort of defect wasn't checked systematically, but donors' levels deeper than 0.1 eV were 0.3 eV from measured ones on average, and anion vacancies' 0.5 eV; it binds localised holes less deeply than our study in r²SCAN, by up to 2 eV in the widest gaps."}, "notes": ["Charges from 0 to −2 were calculated, in a supercell of 48 atoms whose images lie 11.0 Å apart. There, at one mean-value k-point, away from Γ, VASP relaxed nine defect structures with PBEsol, and then, with r²SCAN+rVV10, the best at each charge that the defect held. A relaxation stops, often at its first step in the second functional, once it is predicted to gain under 4 meV more in the first or 8 meV in the second, and that gain is counted. One that runs out of steps may have up to 50 meV left. The size correction (after Kumagai and Oba) uses a static permittivity of 11.3 to 11.8 by axis.", "This Mg has no valence electron left to give once the defect's charge is −2, so at 0 the further holes are on the host's atoms. Only the nearest neighbours are listed, so longer bonds may be left out.", "The remaining notes are on the crystal's structure and ground state.", "The gap in r²SCAN+rVV10 is typically 20 to 30% too narrow, by our tests."], "caution": "Some of these results are doubtful; see the notes after them.", "values": {"host_band_gap_eV": 1.89, "stable_charges": [0, -1, -2], "further_charges_may_be_stable": true, "transition_levels": [{"charges": "0/-1", "above_valence_band_eV": null, "below_conduction_band_eV": null}, {"charges": "-1/-2", "above_valence_band_eV": 0.69, "below_conduction_band_eV": 1.2}]}, "structure": {"cell": {"a": 5.979, "c": 11.294}, "sites": [["Mg", "2a", 0, 0, 0], ["Mg", "2c", 0, 0.5, 0.25], ["Sn", "2b", 0, 0, 0.5], ["Si", "2d", 0, 0.5, 0.75], ["As", "8g", 0.2297, 0.268, 0.8665]], "relaxed_in": "r²SCAN+rVV10", "starting_structure": "a calculated one from the Open Quantum Materials Database"}, "ground_state": {"method": "r²SCAN+rVV10", "program": "our DFT code", "energy_above_hull_meV_per_atom": 3, "magnetic_order": "none"}, "notes_on_the_results": {"notes": ["VASP then ran HSE06 on four of the defect's structures and on the perfect cell, with the atoms held. Those are the states that were stable in r²SCAN or might become so, and the hybrid hasn't tested any other charge. The valence-band top is the perfect cell's highest level, moved by r²SCAN's step from its k-point to the true top, and the gap of 1.9 eV is HSE06's by our DFT code. These values leave out spin–orbit coupling, which narrows the ground state's gap by 0.06 eV.", "A carrier that is widely spread in r²SCAN isn't shown to be localised in the hybrid. In so small a cell its exchange with itself and the size correction then make its level too deep, so that isn't settled. In our tests such acceptors came out 0.15 to 0.35 eV deeper than measured.", "As the Fermi level rises through the gap, the defect's charge goes from 0 to −1, then −2. (0/−1) isn't settled, and came out 0.30 eV above the valence-band top and 1.59 eV below the conduction-band bottom. (−1/−2) lies 0.69 eV above the valence-band top and 1.20 eV below the conduction-band bottom. No positive state was found to be stable in the gap.", "Counting from the valence-band top, the study from r²SCAN+rVV10's energies, in the same gap, has (0/−1) not settled; (−1/−2) at 0.76 eV. That study's energy at a charge of −1 isn't plain r²SCAN's, whose self-interaction tends to spread a carrier. The trapped hole's energy is taken from its orbital, as calculated in the same structure without that carrier.", "At a charge of −2, it has 4 As at 2.56 Å, where Sn had 4 As at 2.61 Å. At a charge of −1, with one unpaired electron and 59% of the atoms' spin on two As, it has 4 As at 2.54 to 2.72 Å, where Sn had 4 As at 2.61 Å. At a charge of 0, it has 4 As at 2.48 to 2.68 Å, where Sn had 4 As at 2.61 Å, and lies 0.6 Å off the site, and 2 As atoms have moved 0.7 to 0.8 Å off their sites, and two As have formed a bond of 2.77 Å.", "With self-interaction taken out, the study in r²SCAN traps a hole 0.76 eV from the valence-band top, at a charge of −1. Methods can differ by half an eV or more on such a carrier, even on one structure.", "No run was made at a positive charge, since the search stops where PBEsol shows no level of the defect's own for more holes, so such a state isn't ruled out.", "These further numbers aren't settled. Another state at a charge of −1 isn't counted, since a carrier has a wide orbital, which in so small a cell gains too much by exchange with itself. If it is counted, then by HSE06's own states, at 0, −1 and −2, (0/−1) lies 0.29 eV above the valence-band top, and (−1/−2) lies 0.70 eV above the valence-band top. The energy of so spread a hole depends on the cell. At its one k-point, the perfect crystal's highest filled level lies 0.20 eV below the valence-band top, and the hole gains up to 0.11 eV by exchange with itself."]}, "run_times": {"this_property": ["Our DFT code, r²SCAN single point, 2 runs (8 atoms): 8 s (4×4×4 k-mesh) and 13 s (200 k-points) on 4 vCPUs (AMD EPYC).", "Our DFT code, r²SCAN single point with band energies, 2 runs (8 atoms, 4×4×4 k-mesh): 10 s (bands at 18 k-points) and 19 s (bands at 62 k-points) on 4 vCPUs (AMD EPYC).", "Our DFT code, HSE06 single point with band energies (8 atoms, 4×4×4 k-mesh, bands at 3 k-points): 59 s on 16 vCPUs (AMD EPYC).", "Our DFT code, r²SCAN single point with band energies (8 atoms, 5×5×5 k-mesh, bands at 4 k-points): 9 s on 4 vCPUs (AMD EPYC).", "Our DFT code, r²SCAN DFPT Γ-point phonons, permittivity and Born charges with their ground state (8 atoms, 75 k-points, 7×7×7 k-mesh for the density and further k-points of its own for the field's response): 69 s on 16 vCPUs (AMD EPYC).", "pydefect, finite-size charge corrections, 14 runs: 2 s each on 4 vCPUs (AMD EPYC), summing to 28 s.", "Its runs, timed or not, include those on the perfect crystal, and the semilocal search for the defect's structures."]}}